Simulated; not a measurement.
{"formula": "Li2ZrF6", "space_group": "P-31m", "property": "the optical frequencies, with the atoms that move in each", "method": {"name": "lattice dynamics at Γ, starting from the crystal as relaxed in PBEsol", "program": "our DFT code", "run_in": "PBEsol", "as_run": ["Our DFT code calculated the vibrations at Γ by perturbation theory in PBEsol, for the relaxed crystal."], "in_general": "The harmonic frequencies at the zone centre of the primitive cell are calculated in the ground state's own method and magnetic order, for a metal or an insulator. They leave out the longitudinal shift, anharmonicity and the rest of the zone, so they can't show that a crystal is stable. Against 15 or more crystals' measurements, r²SCAN's and HSE06's highest frequency was typically 2 or 3% off, more if soft. Our DFT code gives the force constants, or VASP the forces on displaced atoms, from which our own scripts take them. The scripts impose the crystal's symmetry and the acoustic sum rule, and find the modes."}, "notes": ["Our DFT code calculated the vibrations at Γ by perturbation theory in PBEsol, for the relaxed crystal."], "values": {"lowest_optical_vibration_at_Γ_in_cm⁻¹": 161, "highest_vibration_at_Γ_without_the_longitudinal_shift_in_cm⁻¹": 571}, "structure": {"cell": {"a": 4.978, "c": 4.638}, "sites": [["Li", "2c", "1/3", "2/3", 0], ["Zr", "1b", 0, 0, 0.5], ["F", "6k", 0.328, 0, 0.244]], "relaxed_in": "PBEsol", "starting_structure": "a measured one from the Crystallography Open Database"}, "notes_on_the_results": {"notes": ["Optical vibrations at Γ in cm⁻¹, each with the element that has the largest share of its kinetic energy: 161 (×2, 100% F), 162 (69% F), 172 (×2, 77% F), 194 (90% F), 228 (×2, 92% F), 239 (×2, 100% F), 255 (100% F), 258 (90% Li), 288 (100% F), 295 (×2, 91% Li), 316 (76% Li), 367 (×2, 89% Li), 445 (×2, 71% F), 472 (×2, 89% F), 487 (55% F), 571 (100% F). In a polar crystal these are the transverse frequencies.", "Each element's frequency in cm⁻¹, if one of its atoms moved in every primitive cell, all in step, with the other atoms held, as a root mean square over sites and directions: Li 324, Zr 263 and F 309. The root mean square of all the frequencies at Γ, with the three acoustic ones as zero, is 308 cm⁻¹."]}, "run_times": {"this_calculation": ["Our DFT code, PBEsol DFPT Γ-point phonons with their ground state (9 atoms, 5×5×5 k-mesh): 10 s on 4 vCPUs (AMD EPYC)."]}}